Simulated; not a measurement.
{"formula": "PtAg2Zn3", "space_group": "Cmmm", "property": "plasma frequency and Fermi velocity", "method": {"name": "r²SCAN", "program": "The DFT code and BoltzTraP2 26.3.1", "known_error": "In our tests on 28 metals, its plasma frequencies missed the measured ones by 13% in the median and were mostly too high, most of all in the magnets Fe and FeSn, at 1.7 and 2.6 times the measured."}, "notes": ["BoltzTraP2 interpolated the bands from 3531 irreducible k-points. The sums over the Fermi surface are at 300 K, without spin–orbit coupling. The plasma frequency is Drude's, unscreened. All electrons are taken to have one mean free path λ, which isn't calculated. Correlations that make electrons heavier are left out."], "caution": "The crystal's structure or ground state is in some doubt; see the notes after the results.", "values": {"plasma_frequency_eV": 7.44, "rms_fermi_velocity_1e5_m_per_s": 10.6, "resistivity_times_mean_free_path_1e-16_ohm_m2": 9.72, "lowest_plasma_frequency_eV": 7.13, "highest_plasma_frequency_eV": 7.62, "resistivity_times_mean_free_path_along_best_axis_1e-16_ohm_m2": 9.28, "resistivity_times_mean_free_path_along_worst_axis_1e-16_ohm_m2": 10.5}, "structure": {"cell": {"a": 4.393, "b": 13.332, "c": 6.198}, "sites": [["Pt", "4i", 0, 0.3444, 0], ["Ag", "2a", 0, 0, 0], ["Ag", "2d", 0, 0, 0.5], ["Ag", "4j", 0, 0.3354, 0.5], ["Zn", "4l", 0, 0.5, 0.2492], ["Zn", "8n", 0, 0.1753, 0.2316]], "relaxed_in": "r²SCAN", "starting_structure": "a calculated one from the Alexandria database"}, "ground_state": {"method": "r²SCAN", "program": "dft", "energy_above_hull_meV_per_atom": 63, "magnetic_order": "none"}, "notes_on_the_results": {"notes": ["The plasma frequency is 7.62 eV along a, 7.56 along c and 7.13 along b, with a root mean square of 7.44. On their own k-mesh, these sums have 0.29 states per eV and atom at the Fermi level.", "The resistivity times λ is 9.28 × 10⁻¹⁶ Ω m² along a, 9.47 along c and 10.5 along b, with a harmonic mean of 9.72.", "The remaining notes are on the crystal's structure and ground state.", "The crystal's relaxation moved far from the starting structure."]}, "run_times": {"this_property": ["r²SCAN single point with band energies, 13 runs (12 atoms, 270 k-points): from 6 s (bands at 88 k-points) to 21 s (bands at 648 k-points) on 16 vCPUs, summing to 3.4 min.", "BoltzTraP2, band interpolation and Boltzmann transport, 4 runs (12 atoms, 8 bands): from 13 s (478 irreducible k-points) to 25 s (1,296 irreducible k-points) on 4 vCPUs (AMD EPYC), summing to 72 s.", "BoltzTraP2, band interpolation and Boltzmann transport (12 atoms, 8 bands, 3,531 irreducible k-points): 45 s on 32 vCPUs (Intel Xeon).", "Together these used 83 vCPU-minutes."]}}